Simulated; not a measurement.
{"formula": "Mg6ZrO8", "space_group": "Fm-3m", "property": "point defect", "of": {"defect": "Al on Mg's site"}, "method": {"name": "r²SCAN supercell at one k-point, searched from several starting structures in PBEsol, corrected for its size, and set against HSE06's band edges", "program": "VASP 6.6.1, with our DFT code for the band edges and the permittivity, and pydefect 0.10.1 for the correction"}, "notes": ["The remaining notes are on the crystal's structure and ground state.", "The gap in r²SCAN is typically 20 to 30% too narrow, by our tests."], "caution": "Some of these results are doubtful; see the notes after them.", "structure": {"cell": {"a": 8.577}, "sites": [["Mg", "24d", 0, 0.25, 0.25], ["Zr", "4a", 0, 0, 0], ["O", "8c", 0.25, 0.25, 0.25], ["O", "24e", 0.2404, 0, 0]], "relaxed_in": "r²SCAN", "starting_structure": "a guess, made by putting other elements into a structure that a learned potential had relaxed, and scaling its cell"}, "values": {"stable_charges": null, "transition_levels": null, "formation_energy_with_fermi_level_at_valence_band_top_eV": null, "formation_energy_with_fermi_level_in_mid_gap_eV": null}, "ground_state": {"method": "r²SCAN", "program": "our DFT code", "energy_above_hull_meV_per_atom": 139, "magnetic_order": "none"}, "notes_on_the_results": {"notes": ["Charges from +1 to −3 were calculated, in a supercell of 90 atoms whose images lie 10.5 Å apart. There, at one mean-value k-point, away from Γ, VASP relaxed 21 defect structures with PBEsol, and then, with r²SCAN, the best at each charge that the defect held. A relaxation stops, often at its first step in the second functional, once it is predicted to gain under 4 meV more in the first or 8 meV in the second, and that gain is counted. One that runs out of steps may have up to 50 meV left. The size correction (after Kumagai and Oba) uses a static permittivity of 12.2.", "The band edges are HSE06's, by our DFT code, 6.2 eV apart. Aligned by the mean electrostatic potential, HSE06's valence-band top lies 0.87 eV below r²SCAN's, and its conduction-band bottom 0.06 eV above r²SCAN's, whose gap is 5.28 eV with the supercell's settings. Unless it is said below, a deep level stays put while those edges move, so its depth changes by that edge's shift.", "The defect's levels aren't settled, since at a charge of 0 the whole cell rearranged. Started from the same rearrangement, the perfect supercell falls by 0.86 eV in PBEsol, so at the search's rough settings the crystal itself isn't stable.", "The study goes on without counting those runs of the defect, so none of the numbers below is settled. As the Fermi level rises through the gap, the defect's charge goes from +1 to 0, then −2. (+1/0) lies 4.88 eV above the valence-band top and 1.33 eV below the conduction-band bottom: its electron traps itself on a single Zr (one with 6 O neighbours). That comes from the closed shell's own orbital, counted from the band edge, which avoids the self-interaction that spreads such a carrier. This level moves with that edge, so HSE06's shift is no part of its depth. (0/−2) isn't settled: it comes out 6.10 eV above the valence-band top and 0.12 eV below the conduction-band bottom, but would move towards the trapped electron's level by as much as that one is too deep, divided by its change of charge. The crossing (+1/−2) doesn't depend on that, and lies 5.69 eV above the valence-band top.", "At a charge of +1, it has 6 O at 1.87 to 2.19 Å, where Mg had 6 O at 2.15 Å (of which 4 O are now 3.79 to 4.79 Å away), and lies 2.9 Å off the site, and 2 Mg atoms have moved 1.9 Å off their sites. At a charge of −2, with one unpaired electron and 62% of the atoms' spin on two Zr, it has 3 O at 1.79 to 1.91 Å, where Mg had 6 O at 2.15 Å (of which 4 O are now 3.29 to 3.75 Å away), and lies 1.7 Å off the site, and 2 Mg atoms have moved 1.8 to 2.0 Å off their sites. At a charge of 0 the defect has the trapped electron. 60% of its orbital is on one Zr, with 21% in all on three O nearby. The Zr's 6 bonds to O, of 2.03 to 2.18 Å, lengthen by between 0.03 and 0.10 Å.", "Formation energy, not settled: −1.74 eV with the Fermi level in mid-gap (−4.85 eV at the valence-band top and −0.20 eV at the conduction-band bottom), under the conditions of growth that favour the defect most, with chemical potentials, counted from the elements at 0 K, of −0.55 eV for Al and −0.70 eV for Mg, in equilibrium with solid MgO from the Materials Project, solid ZrO₂ from the Materials Project, solid ZrAl₂ from the Materials Project and solid MgAl₂O₄ from the Materials Project. Where the energy is below zero, the defect would form until it had moved the Fermi level. These energies put the crystal 139 meV per atom above its competing phases of other formulas, so it is taken as level with them, which narrows the chemical potentials' range or fixes them.", "At a charge of 0 the defect can capture a hole from the valence-band top, which frees 4.88 eV. Its luminescence isn't settled, since its levels aren't, so these numbers are only for information. The atoms then move, by 2.2 amu^½ Å in mass-weighted distance, and give 1.45 eV to phonons, so the emission peaks at 3.43 eV. Of that relaxation, 0.44 eV is the correction for the cell's size, mostly for the ions' polarisation beyond it. The motion and its forces are only those within the cell. By the forces that set off that motion, the phonons' mean energy is 63 meV, and so the Huang–Rhys factor is 23. That makes the band 0.72 eV wide at half its height in the cold, and 0.78 eV at 300 K. The two states' parabolas cross 2.0 eV up, which is the classical barrier to capture without light. Any error in HSE06's gap passes into these energies.", "At a charge of 0 at least one starting structure didn't settle, or rearranged the whole cell, and is left out.", "These further numbers aren't settled. Another state at a charge of 0 isn't counted, since the whole cell rearranged. If it is counted, then by r²SCAN's own states, at +1, 0, −1, −2 and −3, without the trapped one, (+1/0) lies 2.29 eV below the conduction-band bottom. A rearranged cell's energy may include the 0.86 eV that the perfect supercell gains too.", "At a charge of +1 it has moved so far that it is really an interstitial beside a vacancy. This Al has its usual valence at a charge of +1, so at −2 the last electrons may be trapped on the host's atoms beside it. Only the nearest neighbours are listed, so longer bonds may be left out."], "on_the_method": {"known_error": "Twenty donors' levels were 0.15 eV from measured ones on average, but the seven deeper than 0.1 eV were 0.4 off and the worst 1.4; formation energies were 0.5 eV off for Schottky and Frenkel pairs, nearly all in halides, and a like calculation of neutral oxygen vacancies was 0.8 eV off."}}, "run_times": {"this_property": ["Our DFT code, r²SCAN single point (15 atoms, 4×4×4 k-mesh): 4 s on 4 vCPUs (AMD EPYC).", "Our DFT code, HSE06 single point with band energies (15 atoms, 3×3×3 k-mesh, bands at 1 k-point): 13 s on 16 vCPUs (AMD EPYC).", "Our DFT code, r²SCAN single point with band energies (15 atoms, 5×5×5 k-mesh, bands at 4 k-points): 6 s on 4 vCPUs (AMD EPYC).", "Our DFT code, r²SCAN DFPT Γ-point phonons, permittivity and Born charges with their ground state (15 atoms, 4×4×4 k-mesh, further k-points of its own for the field's response): 17 s on 16 vCPUs (AMD EPYC).", "pydefect, finite-size charge corrections, 26 runs: 2 to 3 s each on 4 vCPUs, summing to 57 s.", "Its runs, timed or not, include those on the perfect crystal, and any on an element, but not those behind its hull of competing phases."]}}